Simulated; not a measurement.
{"formula": "Sr2Rh3Sb", "space_group": "P6_3/mmc", "property": "electric field gradients and quadrupole couplings", "method": {"name": "r²SCAN", "program": "dft", "known_error": "In our tests on 74 crystals, 83 quadrupole couplings of various elements lay typically 10% from the measured ones, and within 25% four times in five, though small ones can be far off."}, "notes": ["Spin–orbit coupling is left out, which can move the gradients at and beside Sb. In our tests it moved some heavy elements' by next to nothing, and Bi's in Bi₂Se₃ by over half."], "caution": "Some of these results are doubtful; see the notes after them.", "values": {"sites": null}, "structure": {"cell": {"a": 5.752, "c": 8.562}, "sites": [["Sr", "4f", "1/3", "2/3", 0.0705], ["Rh", "6h", 0.8266, 0.6532, 0.25], ["Sb", "2a", 0, 0, 0]], "relaxed_in": "r²SCAN", "starting_structure": "a calculated one from the Alexandria database"}, "ground_state": {"method": "r²SCAN", "program": "dft", "energy_above_hull_meV_per_atom": 98, "magnetic_order": "none"}, "notes_on_the_results": {"notes": ["The gradients are for atoms at rest. Vzz is the tensor's principal value of largest size, in 10²¹ V/m², and η its asymmetry. C_Q is the size of eQVzz/h, for ¹²¹Sb, which has spin 5/2 and Q = −543 mb (Stone, IAEA, INDC(NDS)-0833, 2021). None is given as a value, since a gradient at Sb didn't settle.", "The gradient at Sb didn't settle, since its Vzz of about +0.25 changes by 0.16 on a coarser mesh of k-points.", "Vzz at other sites: Sr +2.16, Rh −5.92.", "At another element's site that isn't called unsure, a coarser mesh of k-points may change the gradient by up to a quarter, or by 0.04 × 10²¹ V/m² where it is small."]}, "run_times": {"this_property": ["r²SCAN single point with electric field gradients (12 atoms, 968 k-points): 12 s on 16 vCPUs (Intel Xeon).", "r²SCAN single point with electric field gradients (12 atoms, 486 k-points): 29 s on 4 vCPUs (Intel Xeon).", "Together these used 5.1 vCPU-minutes."]}}